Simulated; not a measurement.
{"formula": "Ba2ZnAs2", "space_group": "Cmc2_1", "property": "band gap under pressure", "method": {"name": "r²SCAN+rVV10, from cells of slightly less and more volume with the shape and atoms relaxed, at 0 K", "program": "dft", "known_error": "In our tests of r²SCAN on nine mostly stiff crystals without moments, the gap's dE/d ln V was on average 1.0 eV from the measured one and its dE/dP 7 meV per GPa, though a soft crystal's error per GPa can be many times that."}, "caution": "Some of these results are doubtful; see the notes after them.", "values": {"gap_slope_with_pressure_meV_per_GPa": 20.6, "gap_slope_with_log_volume_eV": -0.72, "least_direct_gap_slope_with_log_volume_eV": -1.34, "hydrostatic_bulk_modulus_GPa": 34.9}, "structure": {"cell": {"a": 4.396, "b": 18.194, "c": 7.888}, "sites": [["Ba", "4a", 0, 0.029, 0], ["Ba", "4a", 0, 0.2094, 0.316], ["Zn", "4a", 0, 0.3837, 0.098], ["As", "4a", 0, 0.1607, 0.7201], ["As", "4a", 0, 0.4258, 0.799]], "relaxed_in": "r²SCAN+rVV10", "starting_structure": "a calculated one from the Alexandria database"}, "ground_state": {"method": "r²SCAN+rVV10", "program": "dft", "energy_above_hull_meV_per_atom": 38, "band_gap_eV": 0.38, "magnetic_order": "none"}, "notes_on_the_results": {"notes": ["With 1% less and more volume (steps of 0.01 in ln V), and the shape and atoms relaxed, the pressure changes by +0.36 and −0.34 GPa, which is a bulk modulus of 34.9 GPa. Each 1% of volume changes a by 0.18%, b by 0.37% and c by 0.45%.", "The r²SCAN+rVV10 gap changes by +8 meV when squeezed and by −7 meV when stretched, so dE/d ln V is −0.72 eV and dE/dP is 20.6 meV per GPa.", "The least direct gap changes by +13 meV when squeezed and by −14 meV when stretched, so its dE/d ln V is −1.34 eV and its dE/dP is 38.4 meV per GPa.", "A slope of under 1 eV in the volume is within the method's error, so even its sign is unsure.", "The remaining notes are on the crystal's structure and ground state.", "The crystal lies 38 meV per atom above another structure of this formula, a measured one (COD 4315625) in space group Ibam.", "In r²SCAN+rVV10, a gap as narrow as this crystal's is often half the real one, or less."]}, "run_times": {"this_property": ["r²SCAN+rVV10 relaxation in a fixed cell, 8 runs (10 atoms, 120 k-points): from 8 s (1 step) to 28 s (4 steps) on 16 vCPUs (AMD EPYC), summing to 2.6 min.", "r²SCAN+rVV10 single point with band energies, 2 runs (10 atoms, 80 k-points, bands at 31 k-points): 28 to 29 s each on 4 vCPUs (AMD EPYC).", "r²SCAN+rVV10 single point with band energies (10 atoms, 80 k-points, bands at 31 k-points): 9 s on 16 vCPUs (AMD EPYC).", "Together these used 48 vCPU-minutes."]}}